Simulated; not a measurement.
{"formula": "Ca3Ni2As4", "space_group": "C2/m", "property": "optical response and colour of a metal", "method": {"name": "r²SCAN", "program": "dft", "known_error": "In our tests on 21 metals, its reflectance near 633 nm missed the measured one by 4 percentage points in the median, but by 19 to 28 in copper, TiN and AuAl₂, and in an earlier test by 38 in VN."}, "notes": ["The spectrum is that of independent particles, without local fields or spin–orbit coupling. The free electrons' damping isn't calculated, but taken as 0.1 eV. The transitions between bands are smeared by 0.1 eV, and their lifetimes, which would smooth peaks and dips, are left out.", "A reflectance is a flat surface's at normal incidence, and the colour is that of its mirror reflection in daylight. They and ε are means over polarisations. The film is free-standing and has that mean ε, and the sunlight is AM1.5G. The sphere is far smaller than the wavelength, and a value for a range is a mean over photon energy.", "The lowest plasmon is taken as the first energy at which ε₁ rises through zero with an ε₂ under 2, or under 5 if that zero is sharp. The strongest peak of energy loss can lie far higher. Over 8 eV ε₁ often grazes zero, so the plasmon can be many eV wide, and another zero could have counted. Its energy hasn't been tested against measurement."], "values": {"unscreened_plasma_energy_of_free_electrons_eV": 2.71, "least_unscreened_plasma_energy_over_polarisations_eV": 1.48, "polarisation_of_plasmon_and_onset": "in the direction in which the crystal conducts best", "lowest_plasmon_eV": 15.1, "interband_onset_eV": null, "reflectance_percent": {"450 nm": 41, "550 nm": 44, "633 nm": 47, "650 nm": 47}, "permittivity_at_633_nm": {"ε1": 2.2, "ε2": 20}, "interband_ε2": {"0.5 eV": 11, "0.75 eV": 9.3, "1 eV": 8.6, "1.25 eV": 11, "1.5 eV": 16, "2 eV": 19, "3 eV": 9.1, "5 eV": 7.6}, "colour_CIELAB": {"L*": 72, "a*": 1, "b*": 3, "C*": 3}, "sunlight_absorbed_by_an_opaque_piece_percent": 56, "daylight_through_a_10_nm_film_percent": 31, "width_of_hyperbolic_range_eV": 0.23, "absorption_of_a_small_sphere_in_water_um2_per_um3": {"400 to 700 nm": 15, "700 to 1350 nm": 4.6}, "mean_interband_ε2_from_800_to_2500_nm": 11}, "structure": {"cell": {"a": 10.886, "b": 4.179, "c": 8.08, "beta": 98.5}, "sites": [["Ca", "2a", 0, 0, 0], ["Ca", "4i", 0.3415, 0, 0.3379], ["Ni", "4i", 0.3916, 0, 0.7158], ["As", "4i", 0.0653, 0, 0.3772], ["As", "4i", 0.283, 0, 0.9295]], "relaxed_in": "r²SCAN", "starting_structure": "a calculated one from the Alexandria database"}, "ground_state": {"method": "r²SCAN", "program": "dft", "energy_above_hull_meV_per_atom": 78, "magnetic_order": "none"}, "notes_on_the_results": {"notes": ["The free electrons' plasma energy is 2.71 eV (3.6 along b, 2.6 at 19° from a and 1.5 at 28° from c). The plasmon is given for light polarised in the direction in which the crystal conducts best. That polarisation's ε₁ first rises through zero at 0.92 eV, but with an ε₂ of 12 that is too damped to count as a plasmon. The lowest zero that is sharp, or has little loss, is the plasmon at 15.10 eV.", "Up to 8 eV, the mean ε₂ of the transitions between bands has local peaks of 23 at 1.8 eV and 8.6 at 4.4 eV. For light polarised in the direction in which the crystal conducts best, the ε₂ of the transitions between bands is already over 1 at 0.3 eV, the lowest energy that is looked at, so no onset is given. A clear window, in which it stays under 1 just above the plasmon, is looked for only where the plasmon lies under 5 eV.", "At 633 nm, by axis, ε is −1.4 + 19i along b, 2.3 + 30i at 3° from c and 5.7 + 10i nearly perpendicular to the bc plane. Depending on the polarisation, the reflectance runs from 24 to 61%, a contrast of 37 points.", "The absorption of a small sphere of it in water has no strong, clear peak between 0.5 and 5 eV, but rises to 52 μm² per μm³ by 5 eV. The sphere's plasmon needs ε₁ near −3.5 and a small ε₂.", "From 0.45 eV to 0.68 eV the crystal is hyperbolic: ε₁ is negative for one polarisation and positive for another, and in both larger in size than ε₂. The loss matters least at 0.54 eV, where ε is −40 + 25i along b and 13 + 8.0i nearly perpendicular to the ab plane. Its lower end is set by the positive ε₁, and just beyond it ε is 7.2 + 7.4i nearly perpendicular to the ab plane. Its upper end is set by the negative ε₁, and just beyond it ε is −17 + 18i along b."]}, "run_times": {"this_property": ["r²SCAN single point with independent-particle optics (9 atoms, 384 k-points, 142 bands, k·p interpolation between the k-points): 96 s on 16 vCPUs (Intel Xeon)."]}}